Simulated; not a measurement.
{"series": "Guests put into the same voids of amorphous W₂C, in which only the guest changes", "guest": "P", "host": "amorphous W₂C", "what": "One extra P atom, put in turn into each cell's roomiest void and the roomiest that lies 4.5 Å or more from that, and the lowest way that was found out of the place in which it comes to rest. That can be the site of a host atom, which it has pushed away. These are single hops, often uphill or with neighbours moving too, and not a path across the film.", "method": "Plane-wave PAW DFT in our DFT code, in neutral cells at the host's own lattice, with a Gaussian smearing of 0.1 eV and no vibrational terms. r²SCAN relaxed the atoms to about 0.025 eV/Å, and ran climbing-image elastic bands to 0.06, at the one k-point (¼, ¼, ¼) and without the program's default test that a top has only one unstable direction. Its energies are single points with a search for lower electronic states, on a shifted 2×2×2 mesh, with a smooth cutoff centred on 510 eV, and are extrapolated to no smearing. PBEsol and RPBE have the same structures, scaled to the host's volume in that functional, with no relaxation or search of their own, so a very low barrier can come out negative. They start from r²SCAN's state, or for a foreign guest from V to Ni afresh, with a moment on it.", "search": "The learned potential PET-MAD-S 1.6 let the guest fall, up to six times, to any lower state that it found within 2 Å or behind a barrier under 0.3 eV. It then pulled it in up to 16 directions until it rested in a well 2 Å or more away, and relaxed up to six of those paths. r²SCAN ran up to four of the lowest. From r²SCAN's start, another learned potential then made bands to up to 32 points around the guest, and r²SCAN ran up to three of the lowest. Where r²SCAN met a lower start, both searches proposed again from there, for up to six rounds in all. r²SCAN's lowest band from the last start that moves the guest 1.8 Å or more is given, with any that ends in a well preferred.", "definitions": "The solution energy is the cell's with the guest, less the host's and that of an atom of the guest's element. Where the host relaxed to a lower state once the guest was taken out, that state is the reference (host_settled_by_eV). The barrier is the path's top over its start, and the top over the element is the sum of those two. Any settling of the glass along the path counts in its top and end. Where the guest's resting place includes the chief moves of a still lower state, which the same cell reached once a guest was taken out in another run, that one is the reference (host_settled_in_another_run_by_eV). An element's reference is its crystal, relaxed in each functional: black P, which swells by over 30% in RPBE. A rate is (kT/h) exp(−barrier/kT), with that prefactor assumed, for a guest that is already at the start. It ignores the hop back, and so is no rate of diffusion. Neighbours lie within 0.45 Å of the sum of the two covalent radii. Charges and volumes are Bader's, and are null where the program warned of unstable basins at or beside the guest, and for Be, whose charges proved erratic. Moments are Hirshfeld's, and in a host that is otherwise no magnet a small one on the cell alone may be an artefact. atoms_near lists those within 3.6 Å of the guest, by their x, y and z from it in Å. band is at the one k-point, and gives each image's distance of the guest from its start in Å, and its energy in eV. Of the other bands, an unfinished one was usually stopped as too high, so its top is no saddle, and one to no well ends under 0.05 eV below its top. band's_warnings are the program's own codes. estimated_change_at_a_relaxed_volume_eV comes from the pressures and the bulk modulus, and isn't included in any value.", "lab_check": "This missed its check. It rests on three loose measurements of Cu's activation energy, with a mark of 25% on average. The last probably includes the energy of solution, and our mean top over the element is 58% under it. We found no value that we could use for amorphous Ta–N, Ta–Si–N, Ti–Si–N, W–N or a carbide. In 32 scored cases in metallic glasses the same barrier was on average 53% off, and too low in all. So these single hops' barriers and rates shouldn't be taken for those of long-range diffusion. No solution energy was checked.", "known_errors": "Sites differ, so in nitrides and carbides a case's mean solution energy has a standard error of about 0.24 eV (34% of its typical size), and its mean barrier one of 0.23 eV (18%). In other hosts those are 0.16 eV (26%) and 0.18 eV (16%). A missed path leaves a barrier too high, and a missed site leaves a solution energy too high and usually its barrier too low. A settling of the glass that no run exposed counts as binding, and leaves a solution energy too low. The later rounds of the search lowered the first round's top by over 0.1 eV in 161 of 791 voids. In 5% of hops the motion across the top is chiefly the host's, so the barrier of the guest's own step may differ. In 15 cases, a search twice as hard from another seed moved 90 solution energies by a mean of 0.24 eV (31% of their mean size): 22 down and 14 up by over 0.1 eV, and at worst by 2.0. It moved 88 barriers by a mean of 0.29 eV (22% of their mean size): 22 down and 24 up by over 0.1 eV, and at worst by 2.5. It moved those 15 cases' mean barriers by a mean of 0.16 eV (12% of their mean size). Going from the one k-point to the mesh moved 1309 barriers of voids and vacancies by a mean of 0.05 eV (5% of their mean size), and a 3×3×3 mesh then moved 16 voids' barriers by a mean of 0.02 eV (1% of their mean size). VASP's r²SCAN, on the same structures, differed from 23 barriers by a mean of 0.005 eV (0.5% of their mean size). The test of a top's order left 13 voids' barriers unchanged, 12 of them in metallic glasses. Three more, in trial cells of nitrides, gave no comparison, as the repeat found a lower start. No larger cell was tried.", "the_host": {"cells": "3 periodic cells with no surface, chosen from four or five for a low energy and no strong Bragg peak, though so small a cell can be partly ordered or demixed. Learned potentials quenched them from the melt (NEP89, under 1 GPa, at about 200 and 800 K/ps). The learned PET-MAD-S 1.6 annealed each briefly and kept whichever of 510 or more local disturbances, swaps of unlike atoms among them, lowered it, and r²SCAN relaxed it to about zero stress. Such a glass can still settle further, and a deposited film can be more porous, less pure or crystalline.", "atoms_in_a_cell": {"C": 36, "W": 72}, "in_r²SCAN_without_spin": {"density_g_cm3": 16.52, "one_cell's_rough_bulk_modulus_GPa": 310, "states_at_the_Fermi_level_per_eV_and_atom": 0.44, "mean_Bader_charges_e": {"C": -1.6, "W": 0.8}}}, "over_the_voids": {"solution_energy_eV": {"count": 6, "r²SCAN's_range": [-0.83], "r²SCAN's_standard_error": 0.26, "methods'_agreement_beyond_0.05_eV": {"on_each_member's_sign": {"agree": 4, "disagree": 1, "too_close_to_tell": 1}, "on_each_pair's_order": {"agree": 15, "disagree": 0}}}, "barrier_eV": {"count": 6, "r²SCAN's_range": [2.74], "r²SCAN's_standard_error": 0.27, "methods'_agreement_beyond_0.05_eV": {"on_each_member's_sign": {"agree": 6, "disagree": 0}, "on_each_pair's_order": {"agree": 14, "disagree": 0, "too_close_to_tell": 1}}}, "top_over_the_element_eV": {"count": 6, "r²SCAN's_range": [1.02, 2.4], "r²SCAN's_standard_error": 0.2, "methods'_agreement_beyond_0.05_eV": {"on_each_member's_sign": {"agree": 6, "disagree": 0}, "on_each_pair's_order": {"agree": 14, "disagree": 0, "too_close_to_tell": 1}}}}, "voids": [{"cell": 1, "solution_energy_eV": {"r²SCAN": 0.65, "PBEsol": 0.27, "RPBE": 0.72}, "barrier_eV": {"r²SCAN": 1.28, "PBEsol": 1.45, "RPBE": 1.11}, "top_over_the_element_eV": {"r²SCAN": 1.93, "PBEsol": 1.72, "RPBE": 1.84}, "end_over_start_eV": {"r²SCAN": 0.95, "PBEsol": 1.13}, "log10_of_the_hop's_rate_per_s": {"100 °C": {"r²SCAN": -4.4, "PBEsol": -6.6, "RPBE": -2.2, "spread": 4.4}, "400 °C": {"r²SCAN": 3.6, "PBEsol": 2.3, "RPBE": 4.8, "spread": 2.5}}, "host_settled_in_another_run_by_eV": {"r²SCAN": 0.7}, "in_r²SCAN": {"start's_distance_from_the_void_Å": 1.0, "at_the_start": {"neighbours": {"W": {"count": 9, "shortest_Å": 2.33, "mean_Å": 2.63}}, "charge_e": -1.04, "volume_Å³": 14.1, "moment_μB": 0.0}, "host_atoms_displaced_over_1_Å_at_the_start": {"C": 2}, "rise_in_the_cell's_pressure_on_insertion_GPa": 1.59, "estimated_change_at_a_relaxed_volume_eV": {"solution_energy": -0.04, "barrier": -0.15}, "at_the_top": {"neighbours": {"W": {"count": 5, "shortest_Å": 2.24, "mean_Å": 2.45}}, "charge_e": -0.73, "volume_Å³": 15.4, "moment_μB": 0.0}, "moving_most_across_the_top": "the guest", "at_the_end": {"neighbours": {"C": {"count": 1, "shortest_Å": 1.84, "mean_Å": 1.84}, "W": {"count": 6, "shortest_Å": 2.25, "mean_Å": 2.5}}, "charge_e": -0.29, "volume_Å³": 13.6, "moment_μB": 0.0}, "jump_Å": 2.38, "neighbours_left_behind": 5, "other_atoms_that_moved_over_1_Å": ["C 1.6", "C 1.4"], "band": [[0.0, 0.0], [0.1, 0.23], [0.1, 0.6], [0.2, 0.76], [0.3, 0.7], [0.6, 1.11], [0.9, 0.95], [1.0, 0.92], [1.2, 0.97], [1.8, 1.24], [2.4, 0.87]], "other_bands'_tops_eV": ["2.04 (unfinished)", "2.41 (unfinished)", "2.43 (unfinished)"], "moved_with_spin": false, "rise_in_the_cell's_pressure_from_start_to_top_GPa": 2.0}}, {"cell": 1, "doubts": ["Some of these results are doubtful; see the notes after them."], "barrier_eV": {"PBEsol": 0.7, "RPBE": 0.77}, "end_over_start_eV": {"RPBE": 0.38}, "log10_of_the_hop's_rate_per_s": {"100 °C": {"r²SCAN": 2.7, "PBEsol": 3.4, "RPBE": 2.5, "spread": 0.9}, "400 °C": {"r²SCAN": 7.5, "PBEsol": 7.9, "RPBE": 7.4, "spread": 0.5}}, "host_settled_by_eV": {"r²SCAN": 0.74}, "in_r²SCAN": {"start's_distance_from_the_void_Å": 1.3, "at_the_start": {"neighbours": {"C": {"count": 1, "shortest_Å": 1.85, "mean_Å": 1.85}, "W": {"count": 7, "shortest_Å": 2.34, "mean_Å": 2.56}}, "charge_e": -0.29, "volume_Å³": 12.7, "moment_μB": 0.0}, "host_atoms_displaced_over_1_Å_at_the_start": {}, "rise_in_the_cell's_pressure_on_insertion_GPa": 2.22, "estimated_change_at_a_relaxed_volume_eV": {"solution_energy": -0.07, "barrier": 0.02}, "at_the_top": {"neighbours": {"C": {"count": 1, "shortest_Å": 1.81, "mean_Å": 1.81}, "W": {"count": 7, "shortest_Å": 2.26, "mean_Å": 2.58}}, "charge_e": -0.18, "volume_Å³": 12.7, "moment_μB": 0.0}, "moving_most_across_the_top": "the guest", "at_the_end": {"neighbours": {"C": {"count": 1, "shortest_Å": 1.89, "mean_Å": 1.89}, "W": {"count": 6, "shortest_Å": 2.28, "mean_Å": 2.49}}, "charge_e": -0.44, "volume_Å³": 13.8, "moment_μB": 0.0}, "jump_Å": 3.15, "neighbours_left_behind": 7, "other_atoms_that_moved_over_1_Å": ["C 1.6"], "band": [[0.0, 0.0], [0.2, 0.23], [0.8, 0.8], [1.2, 0.56], [1.2, 0.32], [1.5, 0.67], [1.7, 0.75], [1.8, 0.64], [2.3, 0.61], [3.1, 0.38]], "band's_warnings": ["neb_end_point"], "other_bands'_tops_eV": ["1.03 (unfinished)", "2.26 (unfinished)", "2.41 (unfinished)", "2.41 (unfinished)"], "moved_with_spin": false, "rise_in_the_cell's_pressure_from_start_to_top_GPa": -0.33}, "notes_on_the_results": {"doubts": ["The host settled by 0.7 eV around this guest, so its cell is no longer quite the one that other guests met."]}}, {"cell": 2, "solution_energy_eV": {"r²SCAN": -0.83, "PBEsol": -1.05, "RPBE": -0.6}, "barrier_eV": {"PBEsol": 1.97, "RPBE": 1.83}, "top_over_the_element_eV": {"r²SCAN": 1.02, "PBEsol": 0.92, "RPBE": 1.23}, "end_over_start_eV": {"r²SCAN": 1.69, "PBEsol": 1.89, "RPBE": 1.66}, "log10_of_the_hop's_rate_per_s": {"100 °C": {"r²SCAN": -12.1, "PBEsol": -13.7, "RPBE": -11.9, "spread": 1.8}, "400 °C": {"r²SCAN": -0.7, "PBEsol": -1.6, "RPBE": -0.6, "spread": 1.0}}, "in_r²SCAN": {"start's_distance_from_the_void_Å": 1.7, "at_the_start": {"neighbours": {"W": {"count": 7, "shortest_Å": 2.44, "mean_Å": 2.57}}, "charge_e": -0.97, "volume_Å³": 15.5, "moment_μB": 0.0}, "host_atoms_displaced_over_1_Å_at_the_start": {"C": 6}, "rise_in_the_cell's_pressure_on_insertion_GPa": 1.61, "estimated_change_at_a_relaxed_volume_eV": {"solution_energy": -0.03, "barrier": -0.05}, "at_the_top": {"neighbours": {"W": {"count": 7, "shortest_Å": 2.26, "mean_Å": 2.5}}, "charge_e": -0.95, "volume_Å³": 14.7, "moment_μB": 0.0}, "moving_most_across_the_top": "the guest", "at_the_end": {"neighbours": {"C": {"count": 1, "shortest_Å": 2.27, "mean_Å": 2.27}, "W": {"count": 7, "shortest_Å": 2.3, "mean_Å": 2.47}}, "charge_e": -1.04, "volume_Å³": 14.2, "moment_μB": 0.0}, "jump_Å": 2.08, "neighbours_left_behind": 3, "other_atoms_that_moved_over_1_Å": ["C 1.0"], "band": [[0.0, 0.0], [0.1, 0.09], [0.3, 0.33], [0.4, 0.82], [0.9, 1.06], [1.2, 1.43], [1.7, 1.81], [2.0, 1.71], [2.1, 1.69]], "other_bands'_tops_eV": ["1.81", "3.08 (unfinished)", "3.19 (unfinished)", "3.32 (unfinished)", "3.32 (unfinished)"], "moved_with_spin": false, "rise_in_the_cell's_pressure_from_start_to_top_GPa": 0.94}}, {"cell": 2, "barrier_eV": {"PBEsol": 1.53, "RPBE": 1.39}, "end_over_start_eV": {"PBEsol": -0.25, "RPBE": -0.42}, "log10_of_the_hop's_rate_per_s": {"100 °C": {"r²SCAN": -6.8, "PBEsol": -7.8, "RPBE": -5.8, "spread": 2.0}, "400 °C": {"r²SCAN": 2.3, "PBEsol": 1.7, "RPBE": 2.8, "spread": 1.1}}, "in_r²SCAN": {"start's_distance_from_the_void_Å": 0.5, "at_the_start": {"neighbours": {"W": {"count": 7, "shortest_Å": 2.34, "mean_Å": 2.58}}, "charge_e": -0.81, "volume_Å³": 14.7, "moment_μB": 0.0}, "host_atoms_displaced_over_1_Å_at_the_start": {"C": 2}, "rise_in_the_cell's_pressure_on_insertion_GPa": 2.3, "estimated_change_at_a_relaxed_volume_eV": {"solution_energy": -0.07, "barrier": -0.05}, "at_the_top": {"neighbours": {"W": {"count": 7, "shortest_Å": 2.34, "mean_Å": 2.49}}, "charge_e": -1.05, "volume_Å³": 15.1, "moment_μB": 0.0}, "moving_most_across_the_top": "C, 2.9 Å from the guest", "at_the_end": {"neighbours": {"W": {"count": 7, "shortest_Å": 2.34, "mean_Å": 2.47}}, "charge_e": -1.15, "volume_Å³": 15.6, "moment_μB": 0.0}, "jump_Å": 2.1, "neighbours_left_behind": 3, "other_atoms_that_moved_over_1_Å": ["C 2.7", "C 1.6", "C 1.4"], "band": [[0.0, 0.0], [0.2, 0.37], [0.3, 0.58], [0.3, 0.55], [0.4, 0.54], [0.8, 1.14], [1.5, 1.22], [1.9], [2.1, 0.67], [2.1, -0.19], [2.1, -0.73]], "other_bands'_tops_eV": ["2.12 (unfinished)", "2.13 (unfinished)", "3.52 (unfinished)", "4.32 (unfinished)"], "moved_with_spin": false, "rise_in_the_cell's_pressure_from_start_to_top_GPa": 0.71}}, {"cell": 3, "solution_energy_eV": {"r²SCAN": -0.33, "PBEsol": -0.75, "RPBE": -0.3}, "barrier_eV": {"r²SCAN": 2.74, "PBEsol": 2.81, "RPBE": 2.59}, "top_over_the_element_eV": {"r²SCAN": 2.4, "PBEsol": 2.06, "RPBE": 2.29}, "end_over_start_eV": {"r²SCAN": 2.55, "PBEsol": 2.7, "RPBE": 2.5}, "log10_of_the_hop's_rate_per_s": {"100 °C": {"r²SCAN": -24.1, "PBEsol": -25.0, "RPBE": -22.1, "spread": 2.9}, "400 °C": {"r²SCAN": -7.4, "PBEsol": -7.9, "RPBE": -6.2, "spread": 1.7}}, "in_r²SCAN": {"start's_distance_from_the_void_Å": 0.5, "at_the_start": {"neighbours": {"W": {"count": 7, "shortest_Å": 2.37, "mean_Å": 2.5}}, "charge_e": -1.09, "volume_Å³": 14.8, "moment_μB": 0.0}, "host_atoms_displaced_over_1_Å_at_the_start": {"C": 1}, "rise_in_the_cell's_pressure_on_insertion_GPa": 2.18, "estimated_change_at_a_relaxed_volume_eV": {"solution_energy": -0.07, "barrier": -0.12}, "at_the_top": {"neighbours": {"C": {"count": 1, "shortest_Å": 1.96, "mean_Å": 1.96}, "W": {"count": 7, "shortest_Å": 2.3, "mean_Å": 2.6}}, "charge_e": -0.55, "volume_Å³": 13.8, "moment_μB": 0.0}, "moving_most_across_the_top": "the guest", "at_the_end": {"neighbours": {"C": {"count": 1, "shortest_Å": 1.89, "mean_Å": 1.89}, "W": {"count": 7, "shortest_Å": 2.35, "mean_Å": 2.58}}, "charge_e": -0.42, "volume_Å³": 13.3, "moment_μB": 0.0}, "jump_Å": 2.11, "neighbours_left_behind": 3, "other_atoms_that_moved_over_1_Å": [], "band": [[0.0, 0.0], [0.0, 0.09], [0.1, 0.34], [0.4, 0.82], [0.7, 1.36], [1.2, 2.06], [1.6, 2.54], [1.9, 2.67], [2.1, 2.5]], "other_bands'_tops_eV": ["2.84", "3.52 (unfinished)", "3.70 (unfinished)"], "proposed_paths_that_gave_no_band": 2, "moved_with_spin": false, "rise_in_the_cell's_pressure_from_start_to_top_GPa": 1.48}}, {"cell": 3, "solution_energy_eV": {"r²SCAN": 0.33, "PBEsol": 0.02, "RPBE": 0.37}, "end_over_start_eV": {"PBEsol": 0.94, "RPBE": 0.8}, "log10_of_the_hop's_rate_per_s": {"100 °C": {"r²SCAN": -12.1, "PBEsol": -13.2, "RPBE": -10.4, "spread": 2.8}, "400 °C": {"r²SCAN": -0.7, "PBEsol": -1.3, "RPBE": 0.3, "spread": 1.6}}, "in_r²SCAN": {"start's_distance_from_the_void_Å": 0.2, "at_the_start": {"neighbours": {"W": {"count": 8, "shortest_Å": 2.3, "mean_Å": 2.5}}, "charge_e": -1.04, "volume_Å³": 13.5, "moment_μB": 0.0}, "host_atoms_displaced_over_1_Å_at_the_start": {}, "rise_in_the_cell's_pressure_on_insertion_GPa": 2.38, "estimated_change_at_a_relaxed_volume_eV": {"solution_energy": -0.08, "barrier": -0.09}, "at_the_top": {"neighbours": {"C": {"count": 1, "shortest_Å": 2.13, "mean_Å": 2.13}, "W": {"count": 5, "shortest_Å": 2.28, "mean_Å": 2.4}}, "charge_e": -0.69, "volume_Å³": 14.3, "moment_μB": 0.0}, "moving_most_across_the_top": "the guest", "at_the_end": {"neighbours": {"W": {"count": 7, "shortest_Å": 2.3, "mean_Å": 2.48}}, "charge_e": -1.08, "volume_Å³": 14.2, "moment_μB": 0.0}, "jump_Å": 2.75, "neighbours_left_behind": 4, "other_atoms_that_moved_over_1_Å": [], "band": [[0.0, 0.0], [0.1, 0.09], [0.5, 0.44], [1.0, 1.36], [1.6, 1.77], [2.2, 1.38], [2.6, 0.84], [2.8, 0.68]], "other_bands'_tops_eV": ["1.77", "2.21", "2.89 (unfinished)", "3.55 (unfinished)"], "moved_with_spin": false, "rise_in_the_cell's_pressure_from_start_to_top_GPa": 1.14}}], "run_times": ["a search for paths on the learned potential PET-MAD-S 1.6 (109 atoms): 3,376 s on 16 vCPUs (Intel Xeon).", "r²SCAN relaxations and elastic bands in our DFT code, for a guest in a void, 16 runs (109 atoms): 26 to 82 s each on one H100.", "searches for saddles and their ends with a learned potential, and not DFT, 8 runs (109 atoms): 38 to 112 s each on one shared H100.", "searches for lower electronic states, and single points in r²SCAN, PBEsol and RPBE, in our DFT code, 7 runs (108 to 109 atoms): 35 to 109 s each on one H100.", "a search for paths on the learned potential PET-MAD-S 1.6, 2 runs (109 atoms): 1,673 to 1,875 s each on 4 vCPUs (AMD EPYC, Intel Xeon).", "r²SCAN relaxation of an element's crystal in our DFT code (4 atoms): 27 s on 8 vCPUs (AMD EPYC).", "PBEsol relaxation of an element's crystal in our DFT code (4 atoms): 21 s on 8 vCPUs (AMD EPYC).", "RPBE relaxation of an element's crystal in our DFT code (4 atoms): 36 s on 8 vCPUs (AMD EPYC).", "searches for lower electronic states, and single points in r²SCAN, PBEsol and RPBE, in our DFT code, 3 runs (108 atoms): 27 to 38 s each on one H200."]}